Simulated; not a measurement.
{"formula": "Nb5NiRu6", "space_group": "Immm", "property": "plasma frequency and Fermi velocity", "method": {"name": "r²SCAN", "program": "The DFT code and BoltzTraP2 26.3.1", "known_error": "In our tests on 28 metals, its plasma frequencies missed the measured ones by 13% in the median and were mostly too high, most of all in the magnets Fe and FeSn, at 1.7 and 2.6 times the measured."}, "notes": ["BoltzTraP2 interpolated the bands from 9358 irreducible k-points. The sums over the Fermi surface are at 300 K, without spin–orbit coupling. The plasma frequency is Drude's, unscreened. All electrons are taken to have one mean free path λ, which isn't calculated. Correlations that make electrons heavier are left out."], "values": {"plasma_frequency_eV": 2.6, "rms_fermi_velocity_1e5_m_per_s": 2.43, "resistivity_times_mean_free_path_1e-16_ohm_m2": 19.7, "lowest_plasma_frequency_eV": 2.28, "highest_plasma_frequency_eV": 2.82, "resistivity_times_mean_free_path_along_best_axis_1e-16_ohm_m2": 14.3, "resistivity_times_mean_free_path_along_worst_axis_1e-16_ohm_m2": 29.8}, "structure": {"cell": {"a": 4.287, "b": 6.681, "c": 12.786}, "sites": [["Nb", "2a", 0, 0, 0], ["Nb", "4i", 0, 0, 0.3581], ["Nb", "4j", 0.5, 0, 0.1786], ["Ni", "2d", 0.5, 0, 0.5], ["Ru", "4h", 0, 0.2732, 0.5], ["Ru", "8l", 0, 0.2367, 0.1674]], "relaxed_in": "r²SCAN", "starting_structure": "a calculated one from the Alexandria database"}, "ground_state": {"method": "r²SCAN", "program": "dft", "energy_above_hull_meV_per_atom": 59, "magnetic_order": "none"}, "notes_on_the_results": {"notes": ["The plasma frequency is 2.82 eV along b, 2.68 along a and 2.28 along c, with a root mean square of 2.60. On their own k-mesh, these sums have 0.67 states per eV and atom at the Fermi level.", "The resistivity times λ is 14.3 × 10⁻¹⁶ Ω m² along b, 20.5 along a and 29.8 along c, with a harmonic mean of 19.7."]}, "run_times": {"this_property": ["r²SCAN single point with band energies, 24 runs (12 atoms, 243 k-points): from 12 s (bands at 77 k-points) to 63 s (bands at 936 k-points) on 16 vCPUs, summing to 12 min.", "BoltzTraP2, band interpolation and Boltzmann transport, 4 runs (12 atoms, 9 bands): from 4 s (77 irreducible k-points) to 10 s (1,268 irreducible k-points) on 4 vCPUs (Intel Xeon), summing to 22 s.", "BoltzTraP2, band interpolation and Boltzmann transport, 2 runs (12 atoms, 9 bands): 39 s (3,306 irreducible k-points) and 5.4 min (9,358 irreducible k-points) on 32 vCPUs (AMD EPYC).", "Together these used 6.4 vCPU-hours."]}}